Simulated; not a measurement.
{"title": "The residual resistivity of VSi2 (C40) with O between the sites, 3.2 for each 100 of all its sites", "composition, at.%": {"V": 32.3, "Si": 64.6, "O": 3.1}, "the perfect crystal": "VSi2 (C40), P6_222 (180)", "series": ["The residual resistivity of VSi2 (C40) with O between the sites", "The residual resistivity of VSi2 (C40) with defects, about 3 for each 100 of all the crystal's sites", "The residual resistivity of conductors with O between the sites, about 3 for each 100 of all the crystal's sites"], "method": "The Kubo–Greenwood formula, summed by our own script on the levels and velocities of plane-wave PAW DFT in VASP 6.6.1, in PBEsol, r²SCAN and LDA, all on structures that PBEsol relaxed at 520 eV on 2×2×2 k-points. Each method has one self-consistent run on each cell, on 8 other inequivalent k-points, at 400 eV, with a Gaussian smearing of 0.1 eV and the PBE PAW datasets O, Si and V_pv. The moments are collinear and began parallel, but were free to turn over, and no other magnetic order was tried. Each spin's resistivity is fitted alone, and the two are combined in parallel, as if no spin flipped. PBEsol comes first, since r²SCAN tends to overestimate metals' moments. Since weak moments are easily lost, each run's charge first settled without spin, and moments of 1.2 μB on each V then had 20 steps of plain mixing, before Pulay's. The atoms' relaxation lacked that care, and may have had smaller moments or none. The perfect crystal was run without spin. A periodic cell conducts perfectly by itself, so each one's conductivity, as a mean over directions, was summed with an added scattering rate η of 0.1 to 0.5 eV (a Lorentzian's half width), and fitted to 1/(ρ + aη) + cη. The result is the cells' mean ρ, and the extrapolation is our own. The atoms are at rest, so it leaves out phonons, as well as grain boundaries, surfaces, spin–orbit coupling and localisation beyond the cell.", "structures found by": "Three supercells of different shapes each had 63 V and 126 Si sites. In each, 6 O atoms were put at random, but at least 2.45 Å apart, on images of one place. That place is the lowest that the learned potential PET-MAD found for a lone one, by relaxing it from 8 holes and points between neighbours. Each cell was shaken and relaxed on PET-MAD, and PBEsol then relaxed its atoms and its cell. The disorder is frozen in, and wasn't annealed. We didn't calculate whether the crystal would hold so much, or would hold it in this form, so a real film may instead have other defects, clusters or a second phase.", "our tests": "We compared about 680 of our results with about 3 defects for each 100 sites, in PBEsol, with the dilute limit by another method and program, which they needn't match exactly. In hosts with ample carriers, about 530 defects with no spin gave a median of 0.99 times that limit, with four fifths between 0.78 and 1.22 times, and all between 0.3 and 2.5. Another 70 weak scatterers, whose limit is under 5 µΩ·cm, gave 0.8 to 2.3 times, and 34 that were run with spin 0.2 to 1.9. In semimetals and other hosts with few carriers, 46 gave 0.1 to 3.3 times. That leaves out the cases that we call unresolved and ten whose guests lay in another place, and no larger amount was compared. The functionals share these errors, so their spread is no bound on them.", "lab check": "This method narrowly passed its lab check on crystals. r²SCAN (or PBEsol, for three with moments) was off by a factor of 1.32 on average, where our limit for passing is 1.35, against the measured residual resistivities of 21 crystals with 2 to 26% of vacancies or solutes. It gave 0.6 to 1.3 times the measured value, but 3.5 times for one nitride whose perfect crystal is unstable. It put in the right order all ten pairs that differ only in amount, and whose measured values differ by over 20%. None had interstitials or exchanged atoms, and none was of NiAl, TiN, Ru, Mo, Rh or Ir.", "doubts": ["Its moments began parallel, and its electrons' spins never flip. Unaligned moments or spin–orbit coupling could raise the value. r²SCAN tends to overestimate metals' moments.", "Some of these results are doubtful; see the notes after them."], "results": {"PBEsol": {"the same from each cell alone, µΩ·cm": [142, 128], "the same from η of 0.2 to 0.6 eV, µΩ·cm": 148, "the same for each spin alone, along the starting moments and against them, as a mean over the cells with spin, µΩ·cm": [270, 270], "the same for the perfect crystal, which should give zero, µΩ·cm": 18.8, "states at the Fermi level, per eV and atom": 0.57, "the perfect crystal's states there": 0.72, "mean and largest size of an atom's moment, μB": [0.0, 0.01], "each cell's net moment and the sum of its atoms' moments' sizes, μB": [[0.0, 0.0], [0.0, 0.0], [0.0, 0.0]]}, "r²SCAN": {"the same from each cell alone, µΩ·cm": [155, 156, 149], "the same from η of 0.2 to 0.6 eV, µΩ·cm": 165, "the same for each spin alone, along the starting moments and against them, as a mean over the cells with spin, µΩ·cm": [330, 290], "the same for the perfect crystal, which should give zero, µΩ·cm": 17.4, "states at the Fermi level, per eV and atom": 0.48, "the perfect crystal's states there": 0.66, "mean and largest size of an atom's moment, μB": [0.04, 0.83], "each cell's net moment and the sum of its atoms' moments' sizes, μB": [[7.8, 8.8], [5.6, 6.9], [9.3, 10.5]]}, "LDA": {"the same from each cell alone, µΩ·cm": [137, 142, 129], "the same from η of 0.2 to 0.6 eV, µΩ·cm": 149, "the same for each spin alone, along the starting moments and against them, as a mean over the cells with spin, µΩ·cm": [270, 270], "the same for the perfect crystal, which should give zero, µΩ·cm": 19.1, "states at the Fermi level, per eV and atom": 0.57, "the perfect crystal's states there": 0.72, "mean and largest size of an atom's moment, μB": [0.0, 0.0], "each cell's net moment and the sum of its atoms' moments' sizes, μB": [[0.0, 0.0], [0.0, 0.0], [0.0, 0.0]]}}, "the methods' range, as % of their mean": 13, "the resistivity over the number of defects for each 100 of all the sites, µΩ·cm": {"PBEsol": 43, "r²SCAN": 48, "LDA": 43}, "each element's rough share of the states at the Fermi level within the atoms' spheres, in PBEsol, %": {"V": 92, "Si": 7, "O": 1}, "the relaxed cells, in PBEsol": {"density, g/cm³": 4.7, "the perfect crystal's density, g/cm³": 4.74, "swelling over the perfect crystal with as many sites, % by volume (unsure by 0.5 points or more)": 2.4, "a guest's mean number of host atoms within 1.25 times its distance from the second nearest": {"Si": 2.0, "V": 2.0}, "the largest principal strain of any cell against the perfect crystal, at equal volumes, % (unsure by up to 2 points)": 0.5, "rms move of the atoms from their sites, Å": 0.09, "shortest and typical distance from an atom of the first element to the nearest of the second, Å": {"O–O": [3.5, 4.95], "O–V": [1.95, 1.95], "O–Si": [1.75, 1.78], "V–V": [2.65, 3.07], "V–Si": [2.39, 2.48], "Si–Si": [2.34, 2.47]}}, "the first cell": {"vectors, Å": [[-11.427, 3.959, 0.028], [2.314, 3.951, -12.75], [-6.838, -11.87, -6.362]], "atoms, Å": [["O", -6.86, -1.33, -8.45], ["O", -2.24, -1.17, -6.34], ["O", -11.36, 1.43, -14.83], ["O", -4.54, -2.78, -12.75], ["O", -9.14, -5.19, -6.4], ["O", -4.59, 2.77, -12.71], ["Si", -9.14, -1.31, -15.9], ["Si", -12.57, -0.74, -13.74], ["Si", -12.52, -4.61, -5.31], ["Si", -11.41, -2.71, -15.9], ["Si", -7.97, -3.34, -13.82], ["Si", -12.63, -7.29, -5.29], ["Si", -6.79, -5.28, -9.59], ["Si", -10.38, -4.49, -7.49], ["Si", -8.0, -4.64, -11.7], ["Si", -9.12, -6.61, -9.54], ["Si", -5.6, -7.32, -7.44], ["Si", -7.99, -7.27, -11.67], ["Si", -4.54, -1.36, -15.9], ["Si", -8.01, -0.67, -13.82], ["Si", -7.92, -4.55, -5.22], ["Si", -6.85, -2.71, -15.96], ["Si", -3.31, -3.47, -13.86], ["Si", -8.0, -7.36, -5.29], ["Si", -9.21, -1.28, -9.62], ["Si", -12.54, -0.68, -7.39], ["Si", -10.29, -0.66, -11.67], ["Si", -11.39, -2.7, -9.53], ["Si", -7.89, -3.35, -7.43], ["Si", -10.28, -3.31, -11.67], ["Si", -9.12, -1.3, -3.2], ["Si", -10.19, 3.43, -13.69], ["Si", -10.25, -0.64, -5.28], ["Si", -11.33, -2.67, -3.19], ["Si", -5.72, 0.61, -13.8], ["Si", -10.33, -3.23, -5.25], ["Si", -13.65, -1.33, -9.49], ["Si", -5.67, -4.64, -7.44], ["Si", -3.31, -4.73, -11.59], ["Si", -4.52, -6.63, -9.56], ["Si", -12.57, -3.3, -7.4], ["Si", -14.85, -3.34, -11.64], ["Si", -13.63, -1.14, -3.2], ["Si", -3.46, -0.55, -13.82], ["Si", -3.41, -4.67, -5.32], ["Si", -2.33, -2.68, -15.98], ["Si", -10.12, 0.67, -13.75], ["Si", -14.88, -3.33, -5.28], ["Si", -4.45, -1.32, -9.6], ["Si", -8.12, -0.63, -7.36], ["Si", -5.69, -0.63, -11.66], ["Si", -6.83, -2.73, -9.61], ["Si", -3.33, -3.42, -7.45], ["Si", -5.79, -3.46, -11.7], ["Si", -4.56, -1.26, -3.19], ["Si", -5.79, 3.45, -13.86], ["Si", -5.7, -0.62, -5.3], ["Si", -6.86, -2.66, -3.16], ["Si", -1.04, 0.66, -13.81], ["Si", -5.73, -3.37, -5.26], ["Si", -6.88, 2.77, -9.48], ["Si", -10.28, 3.33, -7.4], ["Si", -7.98, 3.34, -11.65], ["Si", -9.13, 1.32, -9.54], ["Si", -5.66, 0.76, -7.38], ["Si", -8.09, 0.65, -11.71], ["Si", -6.86, 2.68, -3.16], ["Si", -10.3, 3.34, -1.02], ["Si", -7.96, 3.31, -5.28], ["Si", -9.14, 1.3, -3.16], ["Si", -5.62, 0.73, -1.11], ["Si", -8.0, 0.66, -5.26], ["Si", -11.36, 2.69, -9.54], ["Si", -3.48, -0.51, -7.47], ["Si", -1.03, -0.58, -11.64], ["Si", -2.21, -2.67, -9.54], ["Si", -10.22, 0.66, -7.43], ["Si", -12.53, 0.62, -11.64], ["Si", -11.4, 2.66, -3.13], ["Si", -3.44, -0.62, -1.06], ["Si", -1.0, -0.5, -5.25], ["Si", -2.26, -2.57, -3.17], ["Si", -7.97, 4.67, -13.75], ["Si", -12.56, 0.58, -5.25], ["Si", -2.26, 2.66, -9.52], ["Si", -5.71, 3.34, -7.39], ["Si", -3.32, 3.44, -11.62], ["Si", -4.51, 1.32, -9.53], ["Si", -1.02, 0.75, -7.5], ["Si", -3.39, 0.62, -11.64], ["Si", -9.11, -9.2, -9.55], ["Si", -12.57, -8.55, -7.42], ["Si", -10.22, -8.52, -11.66], ["Si", -4.57, 1.34, -3.17], ["Si", -1.1, 0.65, -1.06], ["Si", -3.49, 0.77, -5.23], ["Si", -11.4, -5.27, -15.91], ["Si", -14.85, -4.61, -13.77], ["Si", -12.53, -4.58, -18.02], ["Si", -6.88, 5.31, -9.5], ["Si", -10.23, -7.26, -13.79], ["Si", -5.79, 4.72, -11.57], ["Si", -11.4, -5.29, -9.57], ["Si", -14.83, -4.63, -7.4], ["Si", -12.51, -4.61, -11.66], ["Si", -13.69, -6.63, -9.52], ["Si", -10.25, -7.34, -7.45], ["Si", -12.57, -7.26, -11.65], ["Si", -9.14, 6.65, -9.53], ["Si", -7.99, -8.53, -13.79], ["Si", 1.19, 3.34, -11.68], ["Si", 0.04, 1.34, -9.58], ["Si", -7.95, 4.61, -7.4], ["Si", -10.26, 4.67, -11.63], ["Si", -15.96, -5.25, -9.52], ["Si", -7.99, -8.59, -7.43], ["Si", -5.66, -8.56, -11.67], ["Si", -6.82, -10.58, -9.55], ["Si", -14.81, -7.27, -7.4], ["Si", -10.23, 4.64, -5.29], ["Si", -13.71, -1.31, -15.89], ["Si", -5.8, -4.72, -13.89], ["Si", -5.69, -8.59, -5.3], ["Si", -4.55, -6.63, -15.92], ["Si", -12.53, -3.33, -13.77], ["Si", -14.85, -3.3, -18.01], ["Si", -6.87, -5.3, -15.96], ["Si", -10.29, -4.61, -13.8], ["Si", -7.95, -4.63, -18.07], ["Si", -9.13, -6.63, -15.93], ["Si", -5.66, -7.3, -13.81], ["Si", -1.11, 4.63, -11.7], ["V", -14.86, -5.93, -5.26], ["V", -10.29, -1.94, -13.8], ["V", -9.12, -3.99, -15.94], ["V", -10.25, -5.93, -11.67], ["V", -7.8, -6.04, -7.54], ["V", -6.83, -7.91, -9.54], ["V", -10.43, -6.03, -5.19], ["V", -5.85, -1.92, -13.92], ["V", -4.56, -4.0, -15.93], ["V", -12.54, -2.02, -11.63], ["V", -10.22, -2.0, -7.43], ["V", -9.07, -3.94, -9.55], ["V", -12.55, -1.99, -5.28], ["V", -7.94, 2.0, -13.79], ["V", -6.82, -0.03, -15.92], ["V", -5.68, -5.94, -11.7], ["V", -14.81, -2.02, -7.4], ["V", -13.68, -3.98, -9.53], ["V", -5.79, -5.97, -5.34], ["V", -1.35, -1.93, -13.65], ["V", -11.4, -0.16, -16.01], ["V", -7.94, -2.0, -11.7], ["V", -5.44, -2.06, -7.28], ["V", -4.55, -3.94, -9.55], ["V", -7.98, -2.02, -5.31], ["V", -3.27, 1.94, -13.9], ["V", -4.52, -3.98, -3.17], ["V", -10.27, 2.01, -11.66], ["V", -7.96, 1.94, -7.41], ["V", -6.83, 0.21, -9.67], ["V", -10.32, 1.98, -5.29], ["V", -8.0, 1.98, -1.02], ["V", -6.85, 0.02, -3.18], ["V", -3.21, -1.9, -11.62], ["V", -12.4, 1.89, -7.51], ["V", -11.4, -0.01, -9.52], ["V", -3.56, -2.09, -5.23], ["V", -1.13, -1.94, -1.04], ["V", -11.42, 0.0, -3.11], ["V", -5.86, 1.88, -11.51], ["V", -3.4, 1.99, -7.4], ["V", -2.23, 0.01, -9.56], ["V", -5.71, 2.02, -5.26], ["V", -10.24, -9.89, -7.44], ["V", -2.27, 0.04, -3.17], ["V", -8.0, 5.97, -11.63], ["V", -12.54, -5.93, -13.77], ["V", -4.57, 3.98, -9.52], ["V", -14.82, -5.94, -11.64], ["V", -12.49, -5.93, -7.41], ["V", -11.41, -7.91, -9.55], ["V", -1.16, 2.02, -11.69], ["V", -10.24, 5.95, -7.42], ["V", -9.12, 4.01, -9.52], ["V", -1.12, 1.98, -5.32], ["V", -17.1, -5.95, -7.4], ["V", -9.13, 3.96, -3.15], ["V", -5.68, -5.95, -18.05], ["V", -3.41, -5.95, -13.78], ["V", -13.69, -3.95, -15.89], ["V", -10.27, -5.95, -18.05], ["V", -7.99, -5.96, -13.81], ["V", -6.83, -7.91, -15.93]]}, "notes_on_the_results": {"doubts": ["The perfect crystal should give zero, but gives 19 µΩ·cm in PBEsol, 17 µΩ·cm in r²SCAN and 19 µΩ·cm in LDA, as the fit can take low transitions between a crystal's own bands for scattering. This value may be too high by about as much.", "The perfect crystal has few or slow carriers, which so few k-points sample poorly, so with few or weak defects the value may be off severalfold."]}, "run_times": ["relaxations with the learned potential PET-MAD, and not DFT, 5 runs (55 to 195 atoms): 39 to 229 s each on 4 vCPUs (AMD EPYC, Intel Xeon).", "PBEsol test for moments, in VASP, 4 runs (189 to 195 atoms): 1,002 to 2,418 s each on 32 vCPUs (AMD EPYC, Intel Xeon).", "PBEsol relaxation, in VASP, 4 runs (189 to 195 atoms): 599 to 3,946 s each on 32 vCPUs (AMD EPYC).", "r²SCAN single point with optical matrix elements, in VASP, 6 runs (189 to 195 atoms): 1,458 to 12,086 s each on 32 vCPUs (AMD EPYC, Intel Xeon).", "PBEsol single point with optical matrix elements, in VASP, 6 runs (189 to 195 atoms): 1,193 to 5,509 s each on 32 vCPUs (AMD EPYC, Intel Xeon).", "LDA single point with optical matrix elements, in VASP, 6 runs (189 to 195 atoms): 1,119 to 4,445 s each on 32 vCPUs (AMD EPYC, Intel Xeon)."]}